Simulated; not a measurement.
{"formula": "CaNiCoF6", "space_group": "P4_2nm", "property": "Bader charges", "method": {"name": "r²SCAN+U (U = 2.4 eV on Ni and 2.3 eV on Co), with Bader's analysis of the density", "program": "our DFT code", "known_error": "In our tests on over 100 crystals, our DFT code's and VASP's mean charges of an element differed by 0.01 e in the median, and by about 0.3 e at most, in perchlorates, where our DFT code's match a calculation with all the electrons."}, "notes": ["A Bader charge is not an oxidation state: in a salt it's usually smaller, and in an alloy it also counts how the atoms share the space.", "Our own script averages the atoms' charges, and gives any maximum of the density on a bond between two like atoms of a non-metal or metalloid to those atoms.", "The remaining notes are on the crystal's structure and ground state.", "In our tests on five chlorides and bromides, the gap in r²SCAN with a U was up to 1.5 eV too narrow. We have tested no fluoride, whose gap may be several eV too narrow.", "r²SCAN+U can choose the wrong magnetic order, or give one to a crystal that really has none."], "values": {"mean_charges_e": {"Ca": 1.68, "Ni": 1.51, "Co": 1.56, "F": -0.79}, "mean_basin_volumes_Å3": {"Ca": 11.5, "Ni": 9.1, "Co": 9.5, "F": 14.2}}, "structure": {"cell": {"a": 4.86, "c": 9.736}, "sites": [["Ca", "2a", 0, 0, 0], ["Ni", "2a", 0, 0, 0.3329], ["Co", "2a", 0, 0, 0.6681], ["F", "4c", 0.1794, 0.1794, 0.4978], ["F", "4c", 0.2036, 0.2036, 0.1806], ["F", "4c", 0.2072, 0.2072, 0.8228]], "relaxed_in": "r²SCAN+U (U = 2.4 eV on Ni and 2.3 eV on Co)", "starting_structure": "a calculated one from the Alexandria database"}, "ground_state": {"method": "r²SCAN+U", "program": "our DFT code", "energy_above_hull_meV_per_atom": 45, "magnetic_order": "ferrimagnetic"}, "run_times": {"this_property": ["Our DFT code, r²SCAN+U single point with Bader charges (18 atoms, 192 k-points, spin-polarised): 36 s on 16 vCPUs (AMD EPYC)."]}}